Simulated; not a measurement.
{"formula": "Hg4TeSeS2", "space_group": "I-42m", "property": "shifts of the vibrations at Γ with pressure", "method": {"name": "harmonic modes at Γ, from force constants by displacements in r²SCAN+rVV10, in cells with 2% less and more volume, with the shape and atoms relaxed", "program": "The DFT code, with our own scripts for the modes and their slopes", "known_error": "In our only test on a metal, Sb, the slope was nearly twice the measured one, while in 14 insulators without moments, half of 62 measured slopes, all under 10 cm⁻¹ per GPa, were met within 0.4."}, "notes": ["A Grüneisen parameter is −d ln ν/d ln V, and a slope is that times the frequency over the bulk modulus, both at zero pressure and 0 K.", "Under 50 cm⁻¹ neither a Grüneisen parameter nor a slope counts as a value, since a small error in the forces can change them much.", "In our tests, two codes' Grüneisen parameters differed by up to 0.15 for lines above 170 cm⁻¹, and mostly by up to 0.4 for those from 90 to 150, and none under 90 was compared. For a line near 90 cm⁻¹ that pressure softens fast, they were −5.9 and −4.4.", "In our tests on 20 non-magnetic metals in r²SCAN, 1.5 times the k-points along each axis changed the highest line's Grüneisen parameter by 3% or less in 18, and by 10 and 14% in the other two.", "The k-points can move a metal's low modes far: in our tests a denser mesh raised one by half in one metal, and made a large imaginary one real in another.", "Wavevectors q are in the reciprocal axes of the conventional cell.", "The values leave out spin–orbit coupling."], "caution": "Some of these results are doubtful; see the notes after them.", "structure": {"cell": {"a": 6.117, "c": 12.222}, "sites": [["Hg", "8i", 0.2406, 0.2406, 0.3649], ["Te", "2a", 0, 0, 0], ["Se", "2b", 0, 0, 0.5], ["S", "4d", 0, 0.5, 0.25]], "relaxed_in": "r²SCAN+rVV10", "starting_structure": "a calculated one from the Alexandria database"}, "values": {"highest_mode_slope_cm-1_per_GPa": 8.4, "highest_mode_gruneisen_parameter": 1.8, "least_gruneisen_parameter_of_modes_from_50_cm-1": 1.2, "modes": [{"frequency_cm-1": 10, "symmetry": "E", "allowed_in": "Raman and infrared", "gruneisen_parameter": null, "slope_cm-1_per_GPa": null, "kinetic_energy_and_motion": "Hg 89%"}, {"frequency_cm-1": 19, "symmetry": "E", "allowed_in": "Raman and infrared", "gruneisen_parameter": null, "slope_cm-1_per_GPa": null, "kinetic_energy_and_motion": "Hg 89%"}, {"frequency_cm-1": 25, "symmetry": "B1", "allowed_in": "Raman", "gruneisen_parameter": null, "slope_cm-1_per_GPa": null, "kinetic_energy_and_motion": "Hg 95%"}, {"frequency_cm-1": 33, "symmetry": "B2", "allowed_in": "Raman and infrared", "gruneisen_parameter": null, "slope_cm-1_per_GPa": null, "kinetic_energy_and_motion": "Hg 84%"}, {"frequency_cm-1": 89, "symmetry": "A2", "allowed_in": "neither Raman nor infrared", "gruneisen_parameter": 1.6, "slope_cm-1_per_GPa": 2.7, "kinetic_energy_and_motion": "Hg 100%"}, {"frequency_cm-1": 89, "symmetry": "A1", "allowed_in": "Raman", "gruneisen_parameter": 1.2, "slope_cm-1_per_GPa": 1.9, "kinetic_energy_and_motion": "Hg 100%"}, {"frequency_cm-1": 96, "symmetry": "A1", "allowed_in": "Raman", "gruneisen_parameter": 1.3, "slope_cm-1_per_GPa": 2.4, "kinetic_energy_and_motion": "Hg 100%"}, {"frequency_cm-1": 121, "symmetry": "E", "allowed_in": "Raman and infrared", "gruneisen_parameter": 2.2, "slope_cm-1_per_GPa": 4.9, "kinetic_energy_and_motion": "Te 50%, Hg 29%"}, {"frequency_cm-1": 122, "symmetry": "B2", "allowed_in": "Raman and infrared", "gruneisen_parameter": 2.2, "slope_cm-1_per_GPa": 5.1, "kinetic_energy_and_motion": "Te 54%, Hg 26%"}, {"frequency_cm-1": 160, "symmetry": "B2", "allowed_in": "Raman and infrared", "gruneisen_parameter": 2.1, "slope_cm-1_per_GPa": 6.3, "kinetic_energy_and_motion": "Se 63%, Te 19%; stretches Hg–Se"}, {"frequency_cm-1": 160, "symmetry": "E", "allowed_in": "Raman and infrared", "gruneisen_parameter": 1.7, "slope_cm-1_per_GPa": 5.0, "kinetic_energy_and_motion": "Se 63%, Te 24%; stretches Hg–Se"}, {"frequency_cm-1": 214, "symmetry": "E", "allowed_in": "Raman and infrared", "gruneisen_parameter": 2.16, "slope_cm-1_per_GPa": 8.6, "kinetic_energy_and_motion": "S 81%; stretches Hg–S"}, {"frequency_cm-1": 222, "symmetry": "B2", "allowed_in": "Raman and infrared", "gruneisen_parameter": 1.64, "slope_cm-1_per_GPa": 6.7, "kinetic_energy_and_motion": "S 84%; stretches Hg–S"}, {"frequency_cm-1": 252, "symmetry": "B1", "allowed_in": "Raman", "gruneisen_parameter": 1.65, "slope_cm-1_per_GPa": 7.7, "kinetic_energy_and_motion": "S 95%; stretches Hg–S"}, {"frequency_cm-1": 255, "symmetry": "E", "allowed_in": "Raman and infrared", "gruneisen_parameter": 1.8, "slope_cm-1_per_GPa": 8.4, "kinetic_energy_and_motion": "S 98%; stretches Hg–S"}], "bulk_modulus_GPa": 54, "percent_change_of_axes_for_1_percent_of_volume": {"a": 0.33, "c": 0.34}}, "ground_state": {"method": "r²SCAN+rVV10", "program": "dft", "energy_above_hull_meV_per_atom": 45, "magnetic_order": "none"}, "notes_on_the_results": {"notes": ["The line at 10 cm⁻¹ would turn imaginary within the range of volume, so its slope holds only close to the relaxed crystal.", "If it's really a metal, free electrons largely hide the infrared lines.", "The lowest frequency is too near zero to tell whether the crystal would distort, since for such a vibration a real one under 20 cm⁻¹ can't be told from an imaginary one.", "Its harmonic spectrum, by frozen waves, has a mode of 10i cm⁻¹ at the zone-boundary point q = (0, 0, 1), so the crystal may distort at 0 K, and all of this is for the undistorted structure.", "The remaining notes are on the crystal's structure and ground state.", "The ground state's bands, in r²SCAN+rVV10, touch or overlap only slightly, and that functional can close a real gap."]}, "run_times": {"this_property": ["r²SCAN+rVV10 relaxation in a fixed cell, 5 runs (8 atoms, 392 k-points): from 6 s to 16 s (both of those: 1 step) on 16 vCPUs, summing to 54 s.", "r²SCAN+rVV10 finite-difference Γ-point phonons with their ground state, 3 runs (8 atoms, 392 k-points): 7.4 to 10 min each on 16 vCPUs (Intel Xeon), summing to 25 min.", "Together these used 6.9 vCPU-hours."]}}